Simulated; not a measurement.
{"property": "core-level binding energies and their shifts (XPS)", "surface": "W(110), with half a layer of O in threefold hollows (2×1)", "species": "What this step leaves on the surface.", "step": "Dissociative adsorption, on W(110), with half a layer of O in threefold hollows (2×1): MeOH dissociates at a bond to H", "equation": "MeOH → OMe* + H*", "notation": "A star marks what is bound to the surface.", "molecules": ["MeOH, methanol"], "structure_from": "r²SCAN+rVV10 in our DFT code relaxed it, after a search with a learned potential. In that functional the step's energy is -2.22 eV, where a negative one is downhill. That doesn't show that the step occurs, and the product may have lower forms.", "series": ["Core levels after a step on several surfaces: MeOH dissociates at a bond to H, changing the surface", "Core levels after a step on W(110), with half a layer of O in threefold hollows (2×1): HY dissociates at a bond to H, changing the molecule HY"], "slab": "The slab was cut from the bulk crystal, with 4 atomic layers. The lowest 2 are held at the bulk's places. Here its cell has 64 W, 9 O, C and 4 H in all, on 1.13 nm², which makes 0.88 of the added species per nm².", "definition": "A binding energy is the energy that takes one electron out of that atom's core shell, with the other electrons relaxed and the nuclei held, as in the main line of an X-ray photoelectron spectrum (XPS). It counts from the Fermi level. For a shift from a gas, the clean face's work function is added. A shift is this line less the other, so that a positive one is a higher binding energy. Its initial-state part is the change in the depth of the shell's Kohn–Sham level without a hole, and its final-state part is the rest, which is negative where the hole is better screened. Satellites, multiplets and vibrations are left out.", "method": "Plane-wave PAW DFT in VASP 6.6.1, in r²SCAN, RPBE and PBEsol, all on that one structure, with a cutoff of 450 eV, real-space projectors, Gaussian smearing of 0.15 eV, a Γ-centred 3×3 mesh, and the Coulomb kernel cut off across the vacuum. The PAW files are W_sv_GW, O, C and H. Each energy is the difference of two self-consistent total energies, with and without the hole (ΔSCF). The hole is spherical and has no spin, and the rest of the core is frozen. The runs have no spin. The electron goes to the Fermi level. Our own classical correction, for a charge and its mirror image with the calculated dipole, takes out the repulsion of the hole's periodic images. Charges are Bader's, from critic2, and count the hole's own. They're only a rough guide to a shift, since a hole makes its atom's basin swell, and the border between two atoms of one element moves easily. So a species' gain of Bader electrons overstates what the hole draws from the slab, most of all where its atom is bonded to the surface. A bond here is a distance within about 0.4 Å of the sum of two covalent radii.", "scale": "The calculation gives only differences, so each functional is made to match one measured line of each element, which no shift depends on: O 1s at 539.9 eV in H2O gas (as given by Ozaki et al., 2016); C 1s at 290.84 eV in CH4 gas (as given by Wang and Chong, 2025); W 4f7/2 at 31.4 eV from the Fermi level in tungsten (as given by the X-Ray Data Booklet).", "known_errors": "Our lab check was on faces of metals, clean and with atoms or small molecules. r²SCAN missed 19 measured shifts of the substrate's own top atoms by 0.07 eV on average, or 20% of their mean size (RPBE by 0.06 eV and PBEsol by 0.06 eV), and by 0.1 at most, and had the right sign in 15 of the 15 of 0.2 eV or more. It missed 34 binding energies by 0.20 eV on average, or 0.05% (RPBE by 0.26 eV and PBEsol by 0.27 eV), and by 0.7 at most. In a change of those from one species or surface to another it missed by 0.29 eV, or 23% of the changes' mean size. That met our own marks. It had no case like this one, with such a species on this sort of substrate, so these values' errors may be larger. On the molecules by which we chose the PAW files, r²SCAN's shifts differed on average from those of all-electron PySCF, whose whole core relaxes, by 0.03 eV for O (2%; 8 molecules; 0.05 eV in the final-state part alone), 0.05 eV for C (1%; 10 molecules; 0.03 eV in the final-state part alone) and 0.07 eV for W (1%; 4 molecules; 0.03 eV in the final-state part alone). In tests on Al, Cu or Ru, a line moved by 0.02 eV on average and 0.07 at most with the holes twice as far apart, at the same coverage (6 holes, in PBEsol); by 0.01 eV on average and 0.02 at most with a finer k-mesh (6 holes, in PBEsol); by 0.04 eV on average and 0.14 at most with a cutoff of 600 eV and exact projectors (6 holes, in r²SCAN). At the top of a tall species the holes' distance moved one by 0.11 eV. No thicker slab of a metal was tested. No shift of a surface species from a free molecule was checked against measurements, and such a one also has the error of the face's vacuum level. The lines are for this coverage, and include the field of the species in the other cells. In three PBEsol tests outside metals, a quarter of the coverage moved a line by 0.14 to 0.37 eV, or 14 to 27% of the species' change to the vacuum level. A line also depends on its structure: bonds 0.02 Å shorter moved one molecule's Hf 4f by 0.22 eV.", "not_calculated": "The lines of 1 further sort of atom in or beside the species.", "substrate": {"about": "Its own lines are of a hole in a supercell of 64 atoms of the bulk crystal, at the slab's calculated lattice. The scales' crystals have lattices of their own, so even a pure metal's line can differ a little from the one that sets its scale.", "binding_energy_eV": {"W 4f7/2": {"r²SCAN": 31.39, "RPBE": 31.39, "PBEsol": 31.39}}, "clean_face's_work_function_eV": {"r²SCAN": 5.08, "RPBE": 4.87, "PBEsol": 5.15}, "work_function_with_the_species_in_r²SCAN_eV": 4.63}, "lines": [{"line": "O 1s", "atom": "O1", "which_is": "O in CH3O, bonded to C, and to 3 W of the surface", "atoms_like_it_with_itself": 1, "bond_lengths_ang": {"C": [1.45], "surface W": [2.08, 2.23, 2.25]}, "height_over_the_clean_face's_outermost_heavy_atom_ang": 0.3, "binding_energy_eV": {"r²SCAN": 532.28, "RPBE": 532.33, "PBEsol": 532.5}, "shifts": [{"from": "free MeOH's O bonded to H and C", "eV": {"r²SCAN": -1.74, "RPBE": -1.89, "PBEsol": -1.53}, "initial-state_part_in_r²SCAN_eV": 2.74, "final-state_part_in_r²SCAN_eV": -4.48}], "in_r²SCAN": {"bader_charge_without_and_with_the_hole_e": [-1.19, -0.76], "species'_gain_of_bader_electrons_with_the_hole": 0.46, "correction_for_the_hole's_images_already_included_eV": -0.02}}, {"line": "C 1s", "atom": "C2", "which_is": "C in CH3O, bonded to 3 H and O", "atoms_like_it_with_itself": 1, "bond_lengths_ang": {"H": [1.09, 1.09, 1.09], "O": [1.45]}, "height_over_the_clean_face's_outermost_heavy_atom_ang": 1.7, "binding_energy_eV": {"r²SCAN": 286.11, "RPBE": 286.1, "PBEsol": 286.03}, "shifts": [{"from": "free MeOH's C bonded to 3 H and O", "eV": {"r²SCAN": -1.31, "RPBE": -1.47, "PBEsol": -1.3}, "initial-state_part_in_r²SCAN_eV": 1.45, "final-state_part_in_r²SCAN_eV": -2.76}], "in_r²SCAN": {"bader_charge_without_and_with_the_hole_e": [0.41, -0.66], "species'_gain_of_bader_electrons_with_the_hole": 0.43, "correction_for_the_hole's_images_already_included_eV": -0.07}}, {"line": "W 4f7/2", "atom": "W3", "which_is": "surface W bonded to H, O and 10 W, and to O of the species", "atoms_like_it_with_itself": 1, "bond_lengths_ang": {"H": [1.84], "O": [2.1], "W": "2.66 to 3.26", "species O": [2.25]}, "height_over_the_clean_face's_outermost_heavy_atom_ang": -1.1, "binding_energy_eV": {"r²SCAN": 31.75, "RPBE": 31.73, "PBEsol": 31.72}, "shifts": [{"from": "the substrate's own line", "eV": {"r²SCAN": 0.36, "RPBE": 0.34, "PBEsol": 0.33}, "initial-state_part_in_r²SCAN_eV": 0.48, "final-state_part_in_r²SCAN_eV": -0.12}], "in_r²SCAN": {"bader_charge_without_and_with_the_hole_e": [0.73, 0.17], "correction_for_the_hole's_images_already_included_eV": 0.0}}, {"line": "W 4f7/2", "atom": "W4", "which_is": "surface W bonded to O, H and 10 W", "atoms_like_it_with_itself": 1, "bond_lengths_ang": {"O": [2.05], "H": [2.08], "W": "2.64 to 3.20"}, "height_over_the_clean_face's_outermost_heavy_atom_ang": -1.2, "binding_energy_eV": {"r²SCAN": 31.59, "RPBE": 31.55, "PBEsol": 31.55}, "shifts": [{"from": "the substrate's own line", "eV": {"r²SCAN": 0.2, "RPBE": 0.16, "PBEsol": 0.15}, "initial-state_part_in_r²SCAN_eV": 0.33, "final-state_part_in_r²SCAN_eV": -0.13}], "in_r²SCAN": {"bader_charge_without_and_with_the_hole_e": [0.48, -0.08], "correction_for_the_hole's_images_already_included_eV": 0.0}}, {"line": "W 4f7/2", "atom": "W5", "which_is": "surface W bonded to O and 10 W, and to O of the species", "atoms_like_it_with_itself": 1, "bond_lengths_ang": {"O": [2.06], "W": "2.65 to 3.16", "species O": [2.08]}, "height_over_the_clean_face's_outermost_heavy_atom_ang": -1.2, "binding_energy_eV": {"r²SCAN": 31.73, "RPBE": 31.7, "PBEsol": 31.7}, "shifts": [{"from": "the substrate's own line", "eV": {"r²SCAN": 0.34, "RPBE": 0.31, "PBEsol": 0.31}, "initial-state_part_in_r²SCAN_eV": 0.47, "final-state_part_in_r²SCAN_eV": -0.13}], "in_r²SCAN": {"bader_charge_without_and_with_the_hole_e": [0.65, 0.1], "correction_for_the_hole's_images_already_included_eV": 0.0}}, {"line": "W 4f7/2", "atom": "W6", "which_is": "surface W bonded to 2 O and 10 W, and to O of the species", "atoms_like_it_with_itself": 1, "bond_lengths_ang": {"O": [2.03, 2.09], "W": "2.69 to 3.17", "species O": [2.23]}, "height_over_the_clean_face's_outermost_heavy_atom_ang": -1.1, "binding_energy_eV": {"r²SCAN": 31.94, "RPBE": 31.9, "PBEsol": 31.89}, "shifts": [{"from": "the substrate's own line", "eV": {"r²SCAN": 0.55, "RPBE": 0.51, "PBEsol": 0.5}, "initial-state_part_in_r²SCAN_eV": 0.67, "final-state_part_in_r²SCAN_eV": -0.12}], "in_r²SCAN": {"bader_charge_without_and_with_the_hole_e": [0.84, 0.3], "correction_for_the_hole's_images_already_included_eV": 0.0}}], "agreement_of_the_functionals": {"shifts_whose_sign_they_agree_on": 6, "shifts_whose_sign_they_disagree_on": 0, "their_mean_span": "0.11 eV, or 15% of the shifts' mean size"}, "clean_face's_top_atoms'_binding_energies_in_r²SCAN_eV": ["O bonded to 3 W, 0.0 Å deep: 530.49", "W bonded to 2 O and 10 W, 1.1 Å deep: 31.77", "W bonded to O and 10 W, 1.2 Å deep: 31.50", "W bonded to 14 W, 3.4 Å deep: 31.40"], "structure": {"about": "In Å, with z along the outward normal. The atoms with lines are numbered, and the rest of the species and the slab's nearest atoms follow.", "cell_ang": [[10.951, 0.0, 0.0], [-3.65, 10.325, 0.0], [0.0, 0.0, 20.0]], "atoms": ["O1 0.00 0.00 0.00", "C2 0.07 -0.05 1.44", "W3 0.22 1.76 -1.38", "W4 -0.65 4.32 -1.44", "W5 1.22 -0.90 -1.43", "W6 -1.47 -0.92 -1.40", "H 1.01 0.41 1.75", "H -0.78 0.51 1.83", "H 0.03 -1.09 1.76", "H -0.91 2.64 -0.23", "O -2.85 0.01 -0.24", "O 0.80 5.16 -0.25", "O 2.67 -0.03 -0.24", "O -1.92 -2.60 -0.23", "O 1.77 2.57 -0.21", "W -3.29 4.25 -1.41", "W 2.10 -3.40 -1.44", "W -2.43 1.67 -1.43", "W 0.37 5.54 -3.61", "W 2.18 0.39 -3.59", "W -1.47 2.97 -3.65", "W 0.35 -2.20 -3.65", "W -2.38 -2.21 -3.63", "W 1.28 2.96 -3.61", "W -0.55 0.38 -3.63", "W -0.54 -3.51 -1.40", "W -4.27 -0.81 -1.46", "W 4.04 -0.94 -1.41", "W 2.20 4.21 -1.40", "W 3.11 1.64 -1.40", "W -2.38 5.55 -3.65", "W -3.37 -3.39 -1.46", "O 3.55 -2.60 -0.25"]}, "run_times": ["the ground state of a slab in VASP, in PBEsol and then RPBE and then r²SCAN (78 atoms): 3,068 s on 16 vCPUs (Intel Xeon).", "a core hole of a slab in VASP, in PBEsol and then RPBE and then r²SCAN, 6 runs (78 atoms): 4,668 to 7,297 s each on 16 vCPUs (AMD EPYC, Intel Xeon)."]}